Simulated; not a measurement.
{"formula": "Mg3(BO3)2", "space_group": "Pnnm", "property": "relaxed structure and ground state", "method": {"name": "revPBE+D3", "program": "dft", "in_general": "The crystal is relaxed with density functional theory in a plane-wave PAW code, using revPBE+D3, with spin. That is revPBE, a GGA functional, with the D3(BJ) correction for dispersion forces. DFT starts from a learned potential's guess (PET-MAD or PET-OMat) where that lies near the starting structure, and from the starting structure too where the guess goes far. A few collinear magnetic orders are tried wherever a moment survives, and the relaxation keeps the starting symmetry unless such an order lowers it. All this is at 0 K, for perfectly ordered crystals, without zero-point energy, spin–orbit coupling or a Hubbard U."}, "values": {"volume_Å3_per_atom": 9.33, "density_g_per_cm3": 3.08, "formation_energy_eV_per_atom": -2.64, "band_gap_eV": 5.51, "least_direct_gap_eV": 5.82, "magnetic_order": "none"}, "structure": {"cell": {"a": 4.513, "b": 5.398, "c": 8.43}, "sites": [["Mg", "2a", 0, 0, 0], ["Mg", "4f", 0, 0.5, 0.1871], ["B", "4g", 0.4531, 0.2569, 0], ["O", "4g", 0.2509, 0.6777, 0], ["O", "8h", 0.2026, 0.7047, 0.3602]], "relaxed_in": "revPBE+D3", "starting_structure": "a measured one from the Crystallography Open Database", "before_relaxation": {"space_group": "Pnnm", "cell": {"a": 4.497, "b": 5.398, "c": 8.416}, "sites": [["Mg", "2a", 0, 0, 0], ["Mg", "4f", 0, 0.5, 0.1872], ["B", "4g", 0.4547, 0.2546, 0], ["O", "4g", 0.2502, 0.6778, 0], ["O", "8h", 0.2029, 0.7045, 0.3613]]}}, "measured": ["Measured at an unlisted temperature: a = 4.497 Å, b = 5.398 Å and c = 8.416 Å (Zeitschrift für Kristallographie 166, 129, 1984; COD 9011448). The relaxed volume is 0.5% larger. In the measured cell, the relaxed fractional coordinates put every atom within 0.02 Å of its measured place."], "notes_on_the_results": {"notes": ["Relaxed Mg₃(BO₃)₂: space group Pnnm, 22 atoms in the primitive cell, 9.33 Å³ per atom, 3.08 g/cm³", "Neighbours: Mg1 has 6 O (2 at 2.08 and 4 at 2.10 Å) [MgO₆ octahedron, angles 68 to 112°]. Mg2 has 6 O (2 at 2.05, 2 at 2.12 and 2 at 2.17 Å) [MgO₆ octahedron, angles 82 to 105°]. B has 3 O (1 at 1.38 and 2 at 1.40 Å). O1 has 1 B at 1.38 Å and 3 Mg (1 at 2.08 and 2 at 2.17 Å). O2 has 1 B at 1.40 Å and 3 Mg (1 at 2.05, 1 at 2.10 and 1 at 2.12 Å). The shortest Mg–Mg distance is 3.13 Å.", "Formation energy: −2.640 eV per atom, from hcp Mg (space group P6_3/mmc), α-rhombohedral B (space group R-3m) and O₂ molecules.", "Magnetism: no moments survive from a start with parallel spins.", "Band gap (revPBE+D3): 5.51 eV, indirect, from a point near k = (0.43, 0, 0) to Γ. The least direct gap is 5.82 eV, at Γ. Here k is in the reciprocal axes of the conventional cell."]}, "run_times": {"this_calculation": ["The learned potential PET-MAD, first guess at the structure, which DFT may not use (22 atoms): 10 s on 4 vCPUs (Intel Xeon).", "revPBE+D3 single point, 2 runs (22 atoms): 9 s (180 k-points) and 14 s (48 k-points, spin-polarised) on 4 vCPUs (AMD EPYC).", "revPBE+D3 relaxation (22 atoms, 48 k-points, 5 steps): 9 s on 4 vCPUs (AMD EPYC).", "revPBE+D3 single point with band energies (22 atoms, 48 k-points, bands at 86 k-points): 14 s on 16 vCPUs (Intel Xeon).", "revPBE+D3 single point with band energies (22 atoms, 48 k-points, bands at 16 k-points): 6 s on 4 vCPUs (AMD EPYC).", "s-dftd3, D3 dispersion energies at several volumes (22 atoms): 1 s on 4 vCPUs (AMD EPYC).", "Together these used 7.0 vCPU-minutes."]}}